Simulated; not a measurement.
{"formula": "CoTiO3", "space_group": "R-3", "property": "the gap in a hybrid made for molecules, with unscreened exchange at long range", "method": {"name": "a long-range corrected hybrid, starting from the crystal as relaxed in r²SCAN+U (U = 2.3 eV on Co and 1.4 eV on Ti)", "program": "dft", "settings": {"hybrid": "LC-wPBE"}, "run_in": "LC-ωPBE", "as_run": ["The DFT code calculated the crystal as relaxed in r²SCAN+U, with no atom moved and in its magnetic order, in LC-ωPBE, which has no exact exchange at short range and 100% at long range, on PBE."], "in_general": "CAM-B3LYP (Yanai et al., 2004) and LC-ωPBE (Vydrov and Scuseria, 2006) lack a crystal's screening. Spin–orbit coupling and zero-point motion are left out. Allowing for those, in our tests CAM-B3LYP's gaps were 1 to 3 eV too wide in semiconductors and main-group oxides, and LC-ωPBE's 4 to 5, reaching 5 and 7 with partly filled d shells. CAM-B3LYP was within about 1 eV in alkali halides and alkaline-earth fluorides. The DFT code gives the levels and the moments. Our own scripts find the band edges, taking levels between the k-mesh's points from a like hybrid of shorter range."}, "notes": ["The DFT code calculated the crystal as relaxed in r²SCAN+U, with no atom moved and in its magnetic order, in LC-ωPBE, which has no exact exchange at short range and 100% at long range, on PBE."], "values": {"band_gap_by_LC-ωPBE_in_eV": 9.18}, "structure": {"cell": {"a": 5.08, "c": 13.897}, "sites": [["Co", "6c", 0, 0, 0.1432], ["Ti", "6c", 0, 0, 0.3546], ["O", "18f", 0.0183, 0.3719, 0.9208]], "relaxed_in": "r²SCAN+U (U = 2.3 eV on Co and 1.4 eV on Ti)", "starting_structure": "a measured one from the Crystallography Open Database"}, "notes_on_the_results": {"notes": ["Band gap (LC-ωPBE): 9.18 eV, indirect. The least direct gap is 9.22 eV. That is in the zone of the magnetic cell, which is twice as large as the crystal's primitive cell and folds its bands. r²SCAN+U's own gap is 2.88 eV, and its least direct gap is 2.90 eV.", "Moments in LC-ωPBE: Co 2.60 (2.59 before) μB, with a net moment of 0.00 μB per formula unit."]}, "run_times": {"this_calculation": ["LC-ωPBE single point (20 atoms, 32 k-points, spin-polarised): 85 s on 16 vCPUs (AMD EPYC)."]}}